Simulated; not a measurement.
{"formula": "Hf10Ga3Sb3", "space_group": "P-62m", "property": "plasma frequency and Fermi velocity", "method": {"name": "r²SCAN", "program": "The DFT code and BoltzTraP2 26.3.1", "known_error": "In our tests on 28 metals, its plasma frequencies missed the measured ones by 13% in the median and were mostly too high, most of all in the magnets Fe and FeSn, at 1.7 and 2.6 times the measured."}, "notes": ["BoltzTraP2 interpolated the bands from 144 irreducible k-points. The sums over the Fermi surface are at 300 K, without spin–orbit coupling. The plasma frequency is Drude's, unscreened. All electrons are taken to have one mean free path λ, which isn't calculated. Correlations that make electrons heavier are left out."], "values": {"plasma_frequency_eV": 2.57, "rms_fermi_velocity_1e5_m_per_s": 3.48, "resistivity_times_mean_free_path_1e-16_ohm_m2": 27.3, "lowest_plasma_frequency_eV": 2.23, "highest_plasma_frequency_eV": 3.14, "resistivity_times_mean_free_path_along_best_axis_1e-16_ohm_m2": 19.2, "resistivity_times_mean_free_path_along_worst_axis_1e-16_ohm_m2": 34.6}, "structure": {"cell": {"a": 8.2, "c": 5.622}, "sites": [["Hf", "3f", 0.2513, 0, 0], ["Hf", "3g", 0.7572, 0, 0.5], ["Hf", "4h", "1/3", "2/3", 0.2428], ["Ga", "3f", 0.6124, 0, 0], ["Sb", "3g", 0.3969, 0, 0.5]], "relaxed_in": "r²SCAN", "starting_structure": "a calculated one, made by putting other elements into a structure from the Materials Project or the Crystallography Open Database and relaxing it with the learned potential PET-OMat"}, "ground_state": {"method": "r²SCAN", "program": "dft", "energy_above_hull_meV_per_atom": 34, "magnetic_order": "none"}, "notes_on_the_results": {"notes": ["The plasma frequency is 2.23 eV in the ab plane and 3.14 along c, with a root mean square of 2.57. On their own k-mesh, these sums have 0.43 states per eV and atom at the Fermi level.", "The resistivity times λ is 34.6 × 10⁻¹⁶ Ω m² in the ab plane and 19.2 along c, with a harmonic mean of 27.3."]}, "run_times": {"this_property": ["r²SCAN single point with band energies, 5 runs (16 atoms, 175 k-points): from 12 s (bands at 35 k-points) to 3.2 min (bands at 320 k-points) on 16 vCPUs, summing to 7.2 min.", "BoltzTraP2, band interpolation and Boltzmann transport, 3 runs (16 atoms, 8 bands): from 2 s (35 irreducible k-points) to 3 s (144 irreducible k-points) on 4 vCPUs (AMD EPYC), summing to 7 s.", "Together these used 1.9 vCPU-hours."]}}